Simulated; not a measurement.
{"reaction": "RhF3 → RhF2 + F", "what": "Loss of F from rhodium trifluoride as a radical, in the gas", "about": "Each species is calculated as one uncharged molecule in vacuum, in its lowest form found, whatever its form in a real solid, liquid or vapour. Molecules are chosen to fill series, and some have never been made.", "series": ["Loss of F from MF3 as a radical, in the gas", "Loss of X from RhX3 as a radical, in the gas", "Loss of F from RhFₙ as a radical, in the gas"], "method": {"program": "The DFT code, in Gaussian basis sets, with all electrons and scalar relativity (X2C).", "structures": "Shapes, conformers and spins were searched with the learned potential OrbMol-v2. The lowest few of each spin were then relaxed in PBE0-D3(BJ), which also gave the harmonic vibrations. That used x2c-TZVPPall on C and H, and the energies' basis on other atoms.", "energies": "Single points on those structures, each with a search for lower electronic states, in x2c-TZVPPall (quadruple zeta from K on) with added diffuse functions, and with no counterpoise correction. Open shells are unrestricted, and so is a singlet where that lowers it. Each species has the spin that is lowest in ωB97M-V, which is the main method. ωB97M(2) is a double hybrid. Its second-order term can fail badly for a partly filled d shell, above all in the first row.", "CCSD(T)": "On restricted Hartree–Fock orbitals, in x2c-TZVPPall, plus MP2's change on going to x2c-QZVPPall with added diffuse functions. Hf to Hg instead have cc-pwCVTZ-PP and cc-pwCVQZ-PP, with core potentials. The valence is correlated, with any shells just under it, and the rest is frozen. It isn't extrapolated to a complete basis. Where CCSD(T)'s reference wasn't Hartree–Fock's lowest determinant, both runs of MP2 kept that reference, by maximum overlap. ", "thermal_terms": "An ideal gas at 1 bar, of rigid rotors with PBE0-D3(BJ)'s unscaled harmonic vibrations. The entropy of modes under about 100 cm⁻¹ is damped by Grimme's formula. Only one conformer counts, so entropies and free energies of floppy molecules are rough. All the methods share these terms, and the spin–orbit shift.", "charges_and_bond_orders": "Intrinsic charges and spin populations come from the DFT code's own form of intrinsic atomic orbitals, and bond orders are Wiberg–Mayer indices in similar orbitals.", "spin_orbit_coupling": "Its shift is that of self-consistent two-component PBE0, in a triple-zeta basis with spin–orbit core potentials on heavy atoms. A light degenerate radical has its first-order lowering instead, and a free F, Cl or Br atom has its hydride's shift plus that lowering (an atom's from the DFT code's built-in PBE atom)."}, "check_against_measurements": "This reaction counts as unchecked, as the check had too few cases like it. On 30 measured transition metals' bond enthalpies (nearly all to F, Cl or methyl, and none of them to Zr or Hf), ωB97M-V is off by a mean of 18 kJ/mol (4.8%), and passes the marks that were set beforehand.", "check_of_the_search": "Of 139 random reactions that were searched again, with 2.5 times the effort and other random starts, 0 of 263 species and 2 of 32 saddles came out over 4 kJ/mol lower. The largest fall in a barrier was 41 kJ/mol (13%). The reaction enthalpies moved by a mean of 0.1 kJ/mol (0.04%). That leaves out 1 whose repeat hadn't ended.", "doubts": ["Some of these results are doubtful; see the notes after them."], "products_less_reactants": {"enthalpy_at_298_K_kJ_per_mol": {"ωB97M-V": 234.0, "PBE0-D3(BJ)": 245.6, "r²SCAN-D4": 299.4, "ωB97M(2)": 247.5, "CCSD(T)": 238.8}, "agreement": "The 5 values agree on its sign. They span 65 kJ/mol, or 28% of ωB97M-V's.", "its_parts_kJ_per_mol": {"ωB97M-V electronic energy": 236.6, "spin–orbit shift": -0.6, "PBE0-D3(BJ) zero-point energy": -5.6, "heating to 298 K": 3.7}, "PBE0-D3(BJ)_entropy_at_298_K_J_per_mol_K": 113, "ωB97M-V_Gibbs_energy_at_1_bar_kJ_per_mol": {"298 K": 200, "500 K": 177, "700 K": 154}, "D3(BJ)_dispersion's_part_of_PBE0's_value_kJ_per_mol": 1.4}, "the_broken_bond_in_PBE0-D3(BJ)": {"ligand": "F", "distances_Å": {"Rh–F": 1.845}, "bond_order": 0.76, "relaxed_force_constant_N_per_m": 379, "ligand's_intrinsic_charge_e": -0.47, "ligand's_Bader_charge_e": -0.51, "electronic_energy_to_part_the_unrelaxed_fragments_kJ_per_mol": 259, "their_relaxation_afterwards_kJ_per_mol": {"the rest": -11, "the ligand": 0}}, "ceilings_on_the_rate": {"method": "A rough ceiling, as no path was searched: the equilibrium constant, times the rate at which the two products would rejoin if every collision of hard spheres 5 Å across did so, and at most kT/h. A barrier to rejoining, a change of spin or the need to line up makes the real rate lower, perhaps by powers of ten. It's the forward rate alone, in the high-pressure limit, so a small molecule at a reactor's pressure can be far slower, and a surface far faster. The rates aren't checked against measurements, and an error of 10 kJ/mol changes one 8-fold at 300 °C. The methods share their entropies, whose error can be tenfold too, and isn't in the spread.", "200 °C": {"log10_of_the_rate_per_s": {"ωB97M-V": -9.9, "PBE0-D3(BJ)": -11.2, "r²SCAN-D4": -17.1, "ωB97M(2)": -11.4, "CCSD(T)": -10.5}, "spread_across_methods_in_powers_of_ten": 7.2, "in_ωB97M-V": {"set_by": "the products' parting", "ΔH_kJ_per_mol": 235, "log10_of_the_prefactor_of_exp(−ΔH/RT)_per_s": 16.0}}, "300 °C": {"log10_of_the_rate_per_s": {"ωB97M-V": -5.4, "PBE0-D3(BJ)": -6.5, "r²SCAN-D4": -11.4, "ωB97M(2)": -6.7, "CCSD(T)": -5.9}, "spread_across_methods_in_powers_of_ten": 6.0, "in_ωB97M-V": {"set_by": "the products' parting", "ΔH_kJ_per_mol": 235, "log10_of_the_prefactor_of_exp(−ΔH/RT)_per_s": 16.0}}, "400 °C": {"log10_of_the_rate_per_s": {"ωB97M-V": -2.3, "PBE0-D3(BJ)": -3.2, "r²SCAN-D4": -7.4, "ωB97M(2)": -3.3, "CCSD(T)": -2.7}, "spread_across_methods_in_powers_of_ten": 5.1, "in_ωB97M-V": {"set_by": "the products' parting", "ΔH_kJ_per_mol": 236, "log10_of_the_prefactor_of_exp(−ΔH/RT)_per_s": 16.0}}}, "species": [{"species": "RhF3", "name": "rhodium trifluoride", "formula": "F3Rh", "spin": "triplet", "⟨S²⟩_in_ωB97M-V": 2.009, "spins_tried": ["singlet", "triplet", "quintet"], "electronic_energies_of_other_low_spins_over_this_one_kJ_per_mol": {"broken-symmetry singlet (a mixture of spins, with ⟨S²⟩ = 1.00 in ωB97M-V)": {"ωB97M-V": 34.6, "PBE0-D3(BJ)": 34.7, "r²SCAN-D4": 35.4, "ωB97M(2)": 35.2}}, "starts_relaxed": {"by the learned potential": 54, "by DFT, until clearly higher": 15}, "in_PBE0-D3(BJ)": {"bonds_to_the_centre": [{"ligand": "F", "count": 1, "distances_Å": {"Rh–F": 1.845}, "bond_order": 0.76, "relaxed_force_constant_N_per_m": 379, "ligand's_intrinsic_charge_e": -0.47}, {"ligand": "F", "count": 2, "distances_Å": {"Rh–F": 1.81}, "bond_order": 0.74, "relaxed_force_constant_N_per_m": 459, "ligand's_intrinsic_charge_e": -0.48}], "angles_degrees": {"F–Rh–F": [98, 163]}, "centre's_charge_e": {"intrinsic": 1.44, "Bader": 1.58}, "centre's_intrinsic_spin_population": 1.53, "dipole_moment_D": 2.39, "highest_filled_level_eV": -9.05, "orbital_gap_eV": 3.88, "zero_point_energy_kJ_per_mol": 15.4, "entropy_at_298_K_J_per_mol_K": 317, "strongest_harmonic_infrared_bands_[cm⁻¹,km/mol]": [[154, 5], [183, 14], [202, 13], [620, 89], [727, 248]], "atoms_Å": "Rh 0.000 0.000 0.000; F -0.444 1.003 -1.483; F -1.561 0.158 0.903; F 1.688 -0.445 -0.477"}}, {"species": "RhF2", "name": "rhodium difluoride", "formula": "F2Rh", "spin": "quartet", "⟨S²⟩_in_ωB97M-V": 3.756, "spins_tried": ["doublet", "quartet"], "electronic_energies_of_other_low_spins_over_this_one_kJ_per_mol": {"broken-symmetry doublet (a mixture of spins, with ⟨S²⟩ = 1.62 in ωB97M-V)": {"ωB97M-V": 46.7, "PBE0-D3(BJ)": 38.5, "r²SCAN-D4": 21.8, "ωB97M(2)": 49.8}}, "starts_relaxed": {"by the learned potential": 18, "by DFT, until clearly higher": 6}, "in_PBE0-D3(BJ)": {"bonds_to_the_centre": [{"ligand": "F", "count": 2, "distances_Å": {"Rh–F": 1.838}, "bond_order": 0.71, "relaxed_force_constant_N_per_m": 419, "ligand's_intrinsic_charge_e": -0.56}], "angles_degrees": {"F–Rh–F": [180]}, "centre's_charge_e": {"intrinsic": 1.11, "Bader": 1.21}, "centre's_intrinsic_spin_population": 2.53, "dipole_moment_D": 0.0, "highest_filled_level_eV": -8.4, "orbital_gap_eV": 4.02, "zero_point_energy_kJ_per_mol": 9.7, "entropy_at_298_K_J_per_mol_K": 271, "strongest_harmonic_infrared_bands_[cm⁻¹,km/mol]": [[149, 30], [703, 255]], "atoms_Å": "Rh 0.000 0.000 0.000; F 1.719 -0.159 0.631; F -1.719 0.159 -0.631"}}, {"species": "F", "name": "fluorine atom", "formula": "F", "smiles": "[F]", "spin": "doublet", "⟨S²⟩_in_ωB97M-V": 0.752}], "notes_on_the_results": {"doubts": ["The DFT code warned of RhF3 in CCSD(T) (reference not lowest), so that method's value is less sure.", "The DFT code warned of RhF2 in CCSD(T) (reference not lowest), so that method's value is less sure."]}, "run_times": ["search over shapes, conformers and spins, with the learned potential OrbMol-v2, 2 runs (3 to 4 atoms): 12 to 25 s each on 4 vCPUs (AMD EPYC, Intel Xeon).", "PBE0-D3(BJ) relaxations and vibrations, in the DFT code, 3 runs (1 to 4 atoms): 4 to 1,606 s each on 4 vCPUs (AMD EPYC).", "single points in four functionals, with PBE0's charges and bond orders, in the DFT code, 5 runs (1 to 4 atoms): 3 to 133 s each on 4 vCPUs (AMD EPYC).", "PBE0 single points without and with spin–orbit coupling, in the DFT code, 3 runs (2 to 4 atoms): 3 to 27 s each on 4 vCPUs (AMD EPYC).", "CCSD(T) in a triple-zeta basis, and MP2 in a quadruple-zeta one, in the DFT code, 2 runs (4 atoms): 161 to 513 s each on 8 vCPUs (AMD EPYC, Intel Xeon).", "CCSD(T) in a triple-zeta basis, and MP2 in a quadruple-zeta one, in the DFT code, 3 runs (1 to 3 atoms): 4 to 67 s each on 4 vCPUs (AMD EPYC).", "PBE0-D3(BJ) single points of the two unrelaxed fragments, in the DFT code (3 atoms): 9 s on 4 vCPUs (AMD EPYC)."]}